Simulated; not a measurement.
{"formula": "Sr2HfPd3Sb4", "space_group": "P-4m2", "property": "optical response and colour of a metal", "method": {"name": "r²SCAN", "program": "dft", "known_error": "In our tests on 21 metals, its reflectance near 633 nm missed the measured one by 4 percentage points in the median, but by 19 to 28 in copper, TiN and AuAl₂, and in an earlier test by 38 in VN."}, "notes": ["The spectrum is that of independent particles, without local fields or spin–orbit coupling. The free electrons' damping isn't calculated, but taken as 0.1 eV. The transitions between bands are smeared by 0.1 eV, and their lifetimes, which would smooth peaks and dips, are left out.", "A reflectance is a flat surface's at normal incidence, and the colour is that of its mirror reflection in daylight. They and ε are means over polarisations. The film is free-standing and has that mean ε, and the sunlight is AM1.5G. The sphere is far smaller than the wavelength, and a value for a range is a mean over photon energy. The dip is the lowest clear local minimum from 390 to 750 nm, and its place is only rough.", "The lowest plasmon is taken as the first energy at which ε₁ rises through zero with an ε₂ under 2, or under 5 if that zero is sharp. The strongest peak of energy loss can lie far higher. Over 8 eV ε₁ often grazes zero, so the plasmon can be many eV wide, and another zero could have counted. Its energy hasn't been tested against measurement."], "values": {"unscreened_plasma_energy_of_free_electrons_eV": 3.43, "least_unscreened_plasma_energy_over_polarisations_eV": 0.9, "polarisation_of_plasmon_and_onset": "across c", "lowest_plasmon_eV": 13.48, "interband_onset_eV": null, "reflectance_percent": {"450 nm": 38, "550 nm": 38, "633 nm": 42, "650 nm": 43}, "permittivity_at_633_nm": {"ε1": 4.0, "ε2": 12}, "dip_in_reflectance": {"wavelength_nm": 520, "reflectance_percent": 36}, "interband_ε2": {"0.5 eV": 21, "0.75 eV": 11, "1 eV": 11, "1.25 eV": 10, "1.5 eV": 9.4, "2 eV": 11, "3 eV": 12, "5 eV": 8.7}, "colour_CIELAB": {"L*": 68, "a*": 3, "b*": -1, "C*": 3}, "sunlight_absorbed_by_an_opaque_piece_percent": 53, "daylight_through_a_10_nm_film_percent": 38, "width_of_hyperbolic_range_eV": 0.79, "absorption_of_a_small_sphere_in_water_um2_per_um3": {"400 to 700 nm": 16, "700 to 1350 nm": 9.6}, "mean_interband_ε2_from_800_to_2500_nm": 11}, "structure": {"cell": {"a": 4.573, "c": 11.676}, "sites": [["Sr", "2g", 0, 0.5, 0.2657], ["Hf", "1a", 0, 0, 0], ["Pd", "1b", 0.5, 0.5, 0], ["Pd", "2g", 0, 0.5, 0.628], ["Sb", "1c", 0.5, 0.5, 0.5], ["Sb", "1d", 0, 0, 0.5], ["Sb", "2g", 0, 0.5, 0.8584]], "relaxed_in": "r²SCAN", "starting_structure": "a calculated one from the Alexandria database"}, "ground_state": {"method": "r²SCAN", "program": "dft", "energy_above_hull_meV_per_atom": 68, "magnetic_order": "none"}, "notes_on_the_results": {"notes": ["The free electrons' plasma energy is 3.43 eV (4.1 across c and 0.9 along c). The plasmon is given for light polarised across c, where the crystal conducts best. That polarisation's ε₁ first rises through zero at 1.50 eV, but with an ε₂ of 8.6 that is too damped to count as a plasmon. The lowest zero that is sharp, or has little loss, is the plasmon at 13.48 eV.", "Up to 8 eV, the mean ε₂ of the transitions between bands has local peaks of 13 at 1.9 eV and 9.9 at 4.7 eV. For light polarised across c, the ε₂ of the transitions between bands is already over 1 at 0.3 eV, the lowest energy that is looked at, so no onset is given. A clear window, in which it stays under 1 just above the plasmon, is looked for only where the plasmon lies under 5 eV.", "Between 0.5 and 5 eV, a small sphere of it in water absorbs with its most prominent peak at 1.32 eV, where its cross-section for each volume is 13 μm² per μm³ and ε is −3.0 + 8.4i for the polarisation that absorbs most. By 5 eV that cross-section has risen further, to 57. The sphere's plasmon needs ε₁ near −3.5 and a small ε₂.", "From 0.3 eV, the lowest energy that is looked at, to 1.09 eV the crystal is hyperbolic: ε₁ is negative for one polarisation and positive for another, and in both larger in size than ε₂. The loss matters least at 0.48 eV, where ε is −97 + 44i across c and 24 + 11i along c. Its upper end is set by the negative ε₁, and just beyond it ε is −9.7 + 9.8i across c."]}, "run_times": {"this_property": ["r²SCAN single point with independent-particle optics (10 atoms, 256 k-points, 128-point k-mesh for the optics, 180 bands, k·p interpolation between the k-points): 2.9 min on 4 vCPUs (AMD EPYC)."]}}